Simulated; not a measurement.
{"formula": "UO2Cl2", "space_group": "Pnma", "property": "point defect", "of": {"defect": "O vacancy", "site": ["O", "4c", 0.2999, 0.25, 0.9449]}, "method": {"name": "DD-RSH-CAM supercell at one k-point, with the atoms held where r²SCAN left them after a search in PBEsol, and corrected for its size", "program": "VASP 6.6.1, with our DFT code for the band gap and the permittivities, and pydefect 0.10.1 for the correction", "known_error": "Seven anion vacancies' levels were 0.2 eV from measured ones on average."}, "notes": ["Each charge's spin was chosen at a k-point that splits degenerate levels, and in PBEsol unless another came close there, so a higher one may be the true one.", "The remaining notes are on the crystal's structure and ground state.", "Where empty 5f levels set the gap, that in r²SCAN can be far narrower than a hybrid functional's, and we haven't tested it against measurement.", "With spin–orbit coupling a gap in r²SCAN is usually too narrow, so it needn't be nearer the real one than the gap without."], "caution": "Some of these results are doubtful; see the notes after them.", "structure": {"cell": {"a": 5.792, "b": 8.471, "c": 8.79}, "sites": [["U", "4c", 0.0665, 0.25, 0.0699], ["O", "4c", 0.2999, 0.25, 0.9449], ["O", "4c", 0.3334, 0.25, 0.2908], ["Cl", "8d", 0.1824, 0.558, 0.1256]], "relaxed_in": "r²SCAN", "starting_structure": "a measured one from the Crystallography Open Database"}, "values": {"host_band_gap_eV": 5.38, "stable_charges": [1, 0], "further_charges_may_be_stable": true, "transition_levels": [{"charges": "+1/0", "above_valence_band_eV": 1.65, "below_conduction_band_eV": 3.73}]}, "ground_state": {"method": "r²SCAN", "program": "our DFT code", "energy_above_hull_meV_per_atom": 0, "magnetic_order": "none"}, "notes_on_the_results": {"notes": ["Charges from +2 to 0 were calculated, in a supercell of 60 atoms whose images lie 10.3 Å apart. There, at one mean-value k-point, away from Γ, VASP relaxed eight defect structures with PBEsol, and then, with r²SCAN, the best at each charge that the defect held. A relaxation stops, often at its first step in the second functional, once it is predicted to gain under 4 meV more in the first or 8 meV in the second, and that gain is counted. One that runs out of steps may have up to 50 meV left. The size correction (after Kumagai and Oba) uses a static permittivity of 5.3 to 14.3 by axis. Of two sites it is on the one that is lowest at a charge of +2, by 0.85 eV in PBEsol. Its other charges were started only there, and on another site its levels may differ.", "VASP then ran DD-RSH-CAM on three of the defect's structures and on the perfect cell, with the atoms held. Those are the states that were stable in r²SCAN or might become so, and the hybrid hasn't tested any other charge. The valence-band top is the perfect cell's highest level, moved by r²SCAN's step from its k-point to the true top, and the gap of 5.4 eV is DD-RSH-CAM's by our DFT code. These values leave out spin–orbit coupling, which narrows the ground state's gap by 0.34 eV. DD-RSH-CAM's share of exact exchange falls from 100% at short range to 25% at long range, which is the inverse of the crystal's electronic permittivity, and is half way between at 0.4 Å. Where a band edge is made of f levels, DD-RSH-CAM's gap can be far too wide. In our tests of CeO₂ and ThO₂, whose f shells are empty, it is 5.0 and 7.3 eV, where HSE06 gives 3.6 and 6.1.", "As the Fermi level rises through the gap, the defect's charge goes from +1 to 0. (+1/0) lies 1.65 eV above the valence-band top and 3.73 eV below the conduction-band bottom. No negative state was found to be stable in the gap.", "Counting from the valence-band top, the study from r²SCAN's energies, in HSE06's gap of 3.4 eV, has (+2/+1) at 0.48 eV; (+1/0) at 1.77 eV. That puts (+2/+1) 2.95 eV and (+1/0) 1.66 eV below HSE06's conduction-band bottom.", "At a charge of +1, with one unpaired electron and 91% of the atoms' spin on one U, its nearest U (at first 1.74 Å away) moves about 0.05 Å outwards. At a charge of 0, with two unpaired electrons and 96% of the atoms' spin on one U, its nearest U (at first 1.74 Å away) moves about 0.1 Å outwards.", "At a charge of 0, DD-RSH-CAM leaves a force of 3.0 eV/Å, net of any in the perfect cell, on an atom, so that state might gain up to some tenths of an eV by relaxing.", "Much of the conduction-band bottom lies on U, whose 5f levels r²SCAN misplaces, so the defect's levels are less sure than usual. No run was made at a negative charge, since the search stops where PBEsol shows no level of the defect's own for more electrons, so such a state isn't ruled out.", "The study in r²SCAN has these doubts, which the hybrid hasn't tested. With the Fermi level at the valence-band top, Cl on O's site and a distant vacancy of Cl together cost 1.1 eV less, so there this vacancy may turn into such a pair."]}, "run_times": {"this_property": ["Our DFT code, r²SCAN DFPT permittivity and Born charges with their ground state (20 atoms, 54 k-points, 96-point k-mesh for the field's response in a reduced basis): 7.9 min on 16 vCPUs (AMD EPYC).", "Our DFT code, RPA@r²SCAN dielectric matrix at one q-point with its ground state (20 atoms, 2 k-points, 1,799 empty bands, 150 eV screening cutoff): 87 s on 16 vCPUs (Intel Xeon).", "Our DFT code, DD-RSH-CAM single point (20 atoms, 36 k-points): 3.5 min on 16 vCPUs (Intel Xeon).", "Our DFT code, DD-RSH-CAM's screened stand-in single point with band energies (20 atoms, 36 k-points, bands at 3 k-points): 4.8 min on 16 vCPUs (Intel Xeon).", "Our DFT code, r²SCAN single point (20 atoms, 24 k-points): 41 s on 4 vCPUs (AMD EPYC).", "Our DFT code, HSE06 single point with band energies (20 atoms, 36 k-points, bands at 3 k-points): 5.5 min on 16 vCPUs (Intel Xeon).", "Our DFT code, r²SCAN single point with band energies (20 atoms, 54 k-points, bands at 4 k-points): 10 s on 4 vCPUs (AMD EPYC).", "Our DFT code, r²SCAN DFPT Γ-point phonons, permittivity and Born charges with their ground state (20 atoms, 54 k-points, 96-point k-mesh for the field's response in a reduced basis): 18 min on 16 vCPUs (Intel Xeon).", "pydefect, finite-size charge corrections, 9 runs: 2 to 3 s each on 4 vCPUs, summing to 19 s.", "Its runs, timed or not, include those on the perfect crystal, and the semilocal search for the defect's structures."]}}